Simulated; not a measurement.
{"material": "amorphous Ge₂As₃Se₅", "nominal_atomic_percent": {"As": 30.0, "Ge": 20.0, "Se": 50.0}, "how_its_cells_were_made": "A learned potential (a NEP) cooled 6 melts of about 100 atoms (starting temperature 1200 K) at 0.7 K/ps, under 0.3 GPa, and another, PET-MAD, annealed them. VASP, in r²SCAN+rVV10 without spin, then relaxed each glass's atoms and volume at 0 K. The melts were cooled under a load, which was chosen to bring six trial glasses near their measured densities. So fast a quench leaves more disorder than a real glass has, and the composition may really crystallise or unmix.", "cell": "Number 2 of 6. One cell's values scatter about the glass's.", "atoms_in_the_cell": {"As": 30, "Ge": 20, "Se": 50}, "structure": {"method": "A learned potential's quench, last relaxed in r²SCAN+rVV10 by our DFT code.", "cubic_cell_side_angstrom": 14.269, "positions_angstrom": {"As": [[11.4, 8.41, 5.62], [7.22, 6.95, 8.7], [6.26, 9.87, 9.63], [11.54, 13.24, 3.71], [6.17, 7.83, 12.7], [9.61, 12.9, 13.18], [2.54, 10.06, 9.5], [5.47, 4.36, 13.81], [0.62, 13.48, 3.92], [0.07, 4.38, 7.88], [12.25, 6.95, 1.83], [0.87, 11.8, 11.83], [4.51, 10.21, 6.52], [12.02, 2.81, 1.35], [4.51, 11.36, 8.73], [10.21, 6.04, 2.74], [7.73, 3.68, 0.34], [13.04, 5.68, 4.75], [1.04, 6.08, 3.83], [4.06, 14.18, 8.76], [13.14, 3.46, 5.94], [2.28, 12.1, 2.51], [11.34, 10.43, 10.77], [6.32, 1.96, 6.51], [12.15, 5.19, 8.97], [4.71, 4.52, 1.88], [2.35, 9.14, 7.16], [7.18, 13.45, 12.95], [6.5, 0.17, 8.22], [7.12, 4.54, 9.19]], "Ge": [[9.12, 3.8, 7.84], [5.93, 12.9, 5.02], [8.35, 6.96, 11.74], [12.56, 0.94, 12.92], [8.67, 5.92, 0.83], [13.03, 12.31, 10.64], [10.18, 11.09, 4.32], [0.49, 6.48, 11.5], [0.45, 12.49, 14.14], [12.94, 12.18, 6.69], [0.38, 3.23, 11.02], [8.08, 12.9, 2.09], [14.24, 9.5, 12.17], [4.53, 7.02, 1.24], [0.87, 4.62, 1.86], [6.32, 7.49, 3.97], [0.96, 2.72, 4.84], [5.18, 1.42, 11.47], [4.3, 8.35, 9.64], [8.01, 6.68, 6.43]], "Se": [[2.42, 13.6, 0.6], [13.49, 7.47, 6.4], [0.52, 1.84, 12.92], [4.61, 6.68, 11.3], [7.05, 3.83, 2.62], [1.8, 0.61, 5.58], [5.89, 0.91, 4.4], [12.81, 4.9, 11.37], [7.92, 8.73, 5.28], [6.3, 5.52, 5.29], [9.26, 11.47, 11.27], [12.02, 9.78, 12.97], [4.26, 13.52, 11.1], [10.07, 5.52, 6.45], [8.73, 1.98, 6.38], [11.88, 14.13, 5.94], [3.72, 12.26, 5.56], [9.95, 7.17, 13.46], [4.4, 2.37, 9.46], [9.29, 7.7, 9.67], [5.87, 10.1, 12.0], [4.16, 8.21, 3.56], [6.54, 11.47, 3.24], [7.12, 7.64, 1.68], [0.16, 2.2, 8.94], [1.01, 7.74, 13.46], [9.5, 0.15, 3.23], [11.89, 0.13, 10.81], [2.09, 4.85, 10.84], [0.44, 10.8, 1.53], [0.39, 11.48, 5.21], [9.17, 11.31, 0.72], [8.18, 4.59, 11.33], [12.72, 13.65, 0.42], [7.56, 1.17, 11.66], [13.04, 4.92, 0.59], [14.12, 8.26, 10.06], [7.31, 12.59, 6.92], [3.62, 7.14, 7.71], [10.8, 2.41, 13.52], [0.03, 12.35, 8.61], [11.06, 10.61, 6.76], [4.34, 2.22, 13.51], [10.59, 3.68, 3.02], [0.82, 2.32, 2.5], [6.82, 0.19, 0.84], [11.02, 3.08, 9.07], [2.37, 5.18, 0.22], [11.9, 9.41, 3.52], [2.46, 4.58, 5.03]]}}, "density": {"method": "The volume that VASP's r²SCAN+rVV10 gave after the learned potential's quench.", "known_error": "It was about 4% under the measured density in 32 chalcogenide glasses and films.", "g_per_cm3": 4.37}, "thermal_conductivity": {"method": "Calculated by the harmonic theory of Allen and Feldman, in r²SCAN+rVV10 without spin, by our plane-wave PAW DFT code. That relaxed the cell's atoms again at its volume, to 0.003 eV/Å, and found its force constants by perturbation theory, at 300 eV and Γ. They were interpolated to 4×4×4 wavevectors, with the long-ranged forces of the Born charges. A mode's diffusivity sums its couplings to the others by the heat flux, and we gave that sum's delta function a Gaussian's standard deviation of 0.43 meV, which is four spacings of the lower half of the modes. The modes have Bose–Einstein statistics, and the structure is frozen at every temperature. Anharmonicity, the long free paths of sound waves, any electrons' heat and a film's interfaces are left out.", "known_error": "It usually reads low, and it failed its check on changes. For about 35 chalcogenide glasses and films at room temperature, it gave a median of about 0.75 of the measured value, and 0.6 to 1.15 for eight in ten. Most bulk selenides read about 0.7, as did Ge₂Sb₂Te₅, the best-measured film, while one laboratory's films and two Te-rich glasses mostly read high. It followed the changes among bulk Ge–Ga–Se glasses, but among like tellurides it did worse than assuming none. Other temperatures are unchecked, and many such glasses soften or crystallise below 600 K.", "at_300_k_w_per_m_k": 0.144, "along_x_y_and_z_at_300_k_w_per_m_k": [0.119, 0.138, 0.175], "by_temperature_w_per_m_k": {"100 K": 0.129, "150 K": 0.137, "200 K": 0.141, "250 K": 0.143, "300 K": 0.144, "400 K": 0.145, "500 K": 0.146, "600 K": 0.146}, "notes_on_the_results": {"cautions": ["It had an imaginary mode of 4.8 cm⁻¹ at Γ, and was pushed along that and relaxed again."]}}, "dielectric_response": {"method": "Perturbation theory in r²SCAN+rVV10 by our DFT code, on one shifted k-point, with the ions' part from the harmonic modes at Γ. One soft mode can dominate that part in a cell.", "known_error": "These weren't checked against measurements, and defect levels in a quenched cell's gap can inflate them. In 99 chalcogenide cells the electronic constant was a median 6% above that of a method in VASP, and the static one 9%.", "electronic_dielectric_constant": 8.27, "static_dielectric_constant": 12.2, "mean_born_charges_e": {"As": 0.74, "Ge": 2.19, "Se": -1.32}}, "run_times": ["r²SCAN+rVV10 relaxation, perturbation theory with a field and Allen–Feldman sums in our DFT code (100 atoms): 2,203 s on 16 vCPUs (AMD EPYC)."]}